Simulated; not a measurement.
{"material": "amorphous Nb₀.₇Si₀.₃O₁.₄₃N₀.₆₁ on InP", "family": "amorphous insulators on silicon, germanium and other cubic channels", "design": {"channel": "InP", "host": "Nb", "guest": "Si", "share": 0.3, "nitrogen": 0.3}, "what": "one periodic stack of amorphous Nb₀.₇Si₀.₃O₁.₄₃N₀.₆₁ and InP(001), with two interfaces", "formula": "In48Nb35N33O80P40Si15", "method": "A stack is periodic, with two abrupt interfaces on InP(001), and has no native oxide, interlayer, hydrogen or fixed charge. Both of the channel's faces end in In. The insulator has just enough extra anions to take the electrons of the faces' cut bonds. The insulator was melted and quenched between the faces by the learned potential PET-MAD, with every mass set to 25 u, under restraints that keep the channel whole, its back bonds free of anions, the anions apart and the film unpolarised. Then r²SCAN relaxed it for up to about eight steps at one k-point, with the channel's inner planes held, and lined up the two sides by the potentials at their atoms. The insulator's edges are medians over 6 cells of the glass alone, which PET-MAD quenched and r²SCAN relaxed. They are from PBE0 with 1/ε∞ of exact exchange, in one snapshot of PET-MAD's zero-point and 300 K vibrations. The channel's edges are HSE06's at r²SCAN's lattice, with the valence edge raised as spin–orbit coupling raises r²SCAN's. The code is our DFT code, but for the channel's lattice and spin–orbit shift and the glass's ε∞, which are VASP's.", "check_against_measurements": {"summary": "This method failed its check, against internal photoemission from one group on 12 channels and photoemission from seven groups on silicon. Between channels, a change in the insulator's conduction edge over the channel's valence edge was 0.68 eV off (root mean square), where 0.5 was allowed and predicting no change gives 0.70. A change of insulator was 0.69 eV off for electrons, against 0.64, and 0.87 for holes, against 0.92. Without silica, both were about twice as far off as predicting no change. Against internal photoemission, the conduction edges of insulators other than silica lay 0.5 eV too low on silicon, on average, and 0.5 eV too high on germanium. Barriers for holes were 0.7 eV too high on average, and Al₂O₃'s and HfO₂'s on silicon 0.9 to 2.3 eV too high. Nine of the alloy channels weren't compared, SiGe among them. The channel's gap, which the barrier for electrons subtracts, is unchecked, as are the density, the permittivity and the bonds.", "properties": {}}, "caveats": ["The potential feels no long-range field, and it sets where the ions near the interface end up, and so the interface's dipole. Melting eight pairs again in r²SCAN moved their mean barriers by up to 0.7 eV, and the standard errors leave that out.", "A stack has a gap if r²SCAN gives it over 0.3 eV at its one k-point. The others are averaged in, and the mean is unsound if they are the majority.", "By our own rule, a cell is partly crystallised if its cations' strongest Bragg peak is over half a perfect crystal's. Glassy ones have 0.15 to 0.4 of it, and some lie between.", "The hybrid's gaps of these glasses can miss those of real films by about 2 eV either way. Silica's is 9.9 eV against a measured 8.9 (Afanas'ev and Stesmans, 2000)."], "this_stack": {"electron_barrier_ev": 1.82, "hole_barrier_ev": 0.979, "r2scan_gap_at_one_k_point_ev": 1.528}, "mean_of_all_stacks": {"electron_barrier_ev": 1.338, "hole_barrier_ev": 1.461, "percent_with_a_gap": 100.0}, "partly_crystallised": false, "strongest_bragg_peak_of_the_cations": 0.174, "mean_atom_of_the_channel_faces": {"bonds_to_insulator_anions": 2.312, "bonds_to_insulator_cations": 0.062, "bonds_along_the_face": 0.0, "share_with_under_four_bonds": 0.0}, "largest_force_left_ev_angstrom": 0.13, "quench_ps": 13.8, "structure_from_learned_potential": {"lattice_angstrom": [[11.81, 0.0, 0.0], [0.0, 11.81, 0.0], [0.0, 0.0, 34.796]], "sites_fractional": [["In", 0.0276, 0.0176, 0.4261], ["In", 0.2306, 0.2348, 0.422], ["In", 0.9514, 0.4654, 0.4282], ["In", 0.2551, 0.727, 0.4297], ["In", 0.5084, 0.0326, 0.4207], ["In", 0.741, 0.2488, 0.4194], ["In", 0.5155, 0.5245, 0.4164], ["In", 0.7374, 0.7444, 0.4221], ["P", 0.1117, 0.378, 0.3861], ["P", 0.3653, 0.1247, 0.3784], ["P", 0.1252, 0.8606, 0.3873], ["P", 0.3707, 0.6287, 0.3782], ["P", 0.6234, 0.3787, 0.3775], ["P", 0.8782, 0.121, 0.3835], ["P", 0.6248, 0.8872, 0.3825], ["P", 0.8685, 0.6183, 0.3827], ["In", 0.9984, 0.2497, 0.3398], ["In", 0.243, 0.9882, 0.3398], ["In", 0.9974, 0.7462, 0.341], ["In", 0.2431, 0.4954, 0.3399], ["In", 0.4964, 0.2492, 0.3379], ["In", 0.7534, 0.0018, 0.3389], ["In", 0.5032, 0.7568, 0.3391], ["In", 0.7505, 0.5015, 0.3369], ["P", 0.125, 0.125, 0.297], ["P", 0.375, 0.375, 0.297], ["P", 0.125, 0.625, 0.297], ["P", 0.375, 0.875, 0.297], ["P", 0.625, 0.125, 0.297], ["P", 0.875, 0.375, 0.297], ["P", 0.625, 0.625, 0.297], ["P", 0.875, 0.875, 0.297], ["In", 0.0, 0.0, 0.2546], ["In", 0.25, 0.25, 0.2546], ["In", 0.0, 0.5, 0.2546], ["In", 0.25, 0.75, 0.2546], ["In", 0.5, 0.0, 0.2546], ["In", 0.75, 0.25, 0.2546], ["In", 0.5, 0.5, 0.2546], ["In", 0.75, 0.75, 0.2546], ["P", 0.125, 0.375, 0.2121], ["P", 0.375, 0.125, 0.2121], ["P", 0.125, 0.875, 0.2121], ["P", 0.375, 0.625, 0.2121], ["P", 0.625, 0.375, 0.2121], ["P", 0.875, 0.125, 0.2121], ["P", 0.625, 0.875, 0.2121], ["P", 0.875, 0.625, 0.2121], ["In", 0.0, 0.25, 0.1697], ["In", 0.25, 0.0, 0.1697], ["In", 0.0, 0.75, 0.1697], ["In", 0.25, 0.5, 0.1697], ["In", 0.5, 0.25, 0.1697], ["In", 0.75, 0.0, 0.1697], ["In", 0.5, 0.75, 0.1697], ["In", 0.75, 0.5, 0.1697], ["P", 0.125, 0.125, 0.1273], ["P", 0.375, 0.375, 0.1273], ["P", 0.125, 0.625, 0.1273], ["P", 0.375, 0.875, 0.1273], ["P", 0.625, 0.125, 0.1273], ["P", 0.875, 0.375, 0.1273], ["P", 0.625, 0.625, 0.1273], ["P", 0.875, 0.875, 0.1273], ["In", 0.005, 0.9961, 0.0843], ["In", 0.2504, 0.2526, 0.0843], ["In", 0.0009, 0.4997, 0.0872], ["In", 0.2426, 0.7566, 0.0841], ["In", 0.4964, 0.0043, 0.0867], ["In", 0.7416, 0.2556, 0.0841], ["In", 0.4927, 0.5018, 0.0812], ["In", 0.746, 0.7525, 0.0863], ["P", 0.1323, 0.3905, 0.0423], ["P", 0.3731, 0.1235, 0.0417], ["P", 0.1291, 0.8801, 0.0363], ["P", 0.3576, 0.6314, 0.0386], ["P", 0.6129, 0.3684, 0.0349], ["P", 0.8704, 0.1218, 0.0459], ["P", 0.6316, 0.8899, 0.0474], ["P", 0.8726, 0.6219, 0.0476], ["In", 0.9866, 0.268, 0.0133], ["In", 0.2773, 0.0002, 0.991], ["In", 0.986, 0.7502, 0.0031], ["In", 0.2071, 0.539, 0.9924], ["In", 0.5245, 0.1943, 0.9946], ["In", 0.7698, 0.9913, 0.9975], ["In", 0.4895, 0.7773, 0.0108], ["In", 0.7537, 0.5032, 0.0021], ["O", 0.4496, 0.109, 0.7883], ["O", 0.2466, 0.6566, 0.5363], ["Si", 0.691, 0.8741, 0.5475], ["Nb", 0.4862, 0.8165, 0.7548], ["Si", 0.8475, 0.9412, 0.485], ["O", 0.1264, 0.7457, 0.753], ["N", 0.9878, 0.1497, 0.6581], ["O", 0.5811, 0.438, 0.6517], ["O", 0.6015, 0.166, 0.631], ["Nb", 0.6222, 0.0868, 0.4978], ["N", 0.1083, 0.9639, 0.7085], ["O", 0.6145, 0.468, 0.8624], ["Si", 0.3823, 0.9534, 0.5926], ["Nb", 0.4491, 0.8466, 0.5047], ["O", 0.442, 0.6538, 0.5032], ["N", 0.4186, 0.9324, 0.8893], ["O", 0.6265, 0.998, 0.5458], ["O", 0.2632, 0.578, 0.463], ["N", 0.2995, 0.8211, 0.48], ["Nb", 0.5204, 0.9723, 0.9286], ["O", 0.0178, 0.2532, 0.5028], ["N", 0.0673, 0.6248, 0.9645], ["Nb", 0.0243, 0.1058, 0.7084], ["O", 0.1605, 0.7843, 0.6535], ["Nb", 0.917, 0.6891, 0.4978], ["Nb", 0.188, 0.3361, 0.7517], ["O", 0.873, 0.4171, 0.5406], ["Nb", 0.5217, 0.5953, 0.6751], ["O", 0.9632, 0.0145, 0.4841], ["O", 0.7221, 0.2908, 0.6822], ["O", 0.155, 0.0464, 0.9519], ["O", 0.7514, 0.1942, 0.5274], ["O", 0.8065, 0.0381, 0.5914], ["O", 0.0333, 0.0373, 0.8802], ["O", 0.7204, 0.8437, 0.6748], ["N", 0.2609, 0.4873, 0.6046], ["Nb", 0.19, 0.8204, 0.5228], ["O", 0.6617, 0.5144, 0.7926], ["Nb", 0.1563, 0.594, 0.5868], ["Si", 0.5569, 0.4669, 0.8196], ["O", 0.0736, 0.513, 0.5527], ["Nb", 0.5698, 0.0892, 0.753], ["O", 0.0354, 0.9449, 0.616], ["O", 0.7872, 0.5111, 0.6086], ["Nb", 0.3915, 0.2337, 0.8177], ["Si", 0.148, 0.8679, 0.617], ["O", 0.1301, 0.4067, 0.6663], ["N", 0.8459, 0.2439, 0.6128], ["O", 0.6967, 0.8334, 0.5912], ["O", 0.9358, 0.6784, 0.8807], ["O", 0.1489, 0.7779, 0.5805], ["Si", 0.4536, 0.191, 0.9064], ["Si", 0.0284, 0.6772, 0.8459], ["O", 0.4809, 0.8964, 0.6176], ["O", 0.4708, 0.5043, 0.5824], ["O", 0.3625, 0.3012, 0.5774], ["Nb", 0.8744, 0.2903, 0.6735], ["O", 0.132, 0.602, 0.8622], ["Si", 0.3992, 0.4506, 0.9234], ["O", 0.8747, 0.1897, 0.9052], ["O", 0.3087, 0.7381, 0.8514], ["O", 0.3712, 0.571, 0.6648], ["O", 0.7145, 0.3767, 0.9213], ["Nb", 0.6278, 0.4777, 0.5956], ["N", 0.9337, 0.7839, 0.6997], ["Si", 0.32, 0.5835, 0.5047], ["N", 0.7366, 0.0204, 0.4706], ["O", 0.3147, 0.4473, 0.9585], ["O", 0.6254, 0.064, 0.9728], ["Nb", 0.7181, 0.1909, 0.5901], ["O", 0.4017, 0.082, 0.5786], ["Si", 0.3578, 0.4368, 0.5722], ["Nb", 0.868, 0.297, 0.5077], ["Nb", 0.4931, 0.3083, 0.4764], ["O", 0.3358, 0.46, 0.5256], ["O", 0.915, 0.0214, 0.9596], ["O", 0.9166, 0.4451, 0.6728], ["O", 0.8666, 0.8277, 0.4577], ["O", 0.3646, 0.1879, 0.871], ["O", 0.6238, 0.6731, 0.9881], ["O", 0.0594, 0.7811, 0.4982], ["O", 0.9863, 0.6236, 0.8048], ["N", 0.494, 0.9782, 0.479], ["N", 0.5394, 0.5387, 0.7282], ["Nb", 0.9147, 0.535, 0.5786], ["N", 0.8271, 0.8206, 0.9809], ["Nb", 0.6137, 0.6269, 0.5005], ["O", 0.8555, 0.3585, 0.9835], ["O", 0.2552, 0.1774, 0.5283], ["O", 0.5512, 0.463, 0.4751], ["N", 0.4853, 0.2128, 0.5197], ["O", 0.3704, 0.8779, 0.5518], ["N", 0.815, 0.5952, 0.9466], ["Nb", 0.0868, 0.5896, 0.7635], ["O", 0.4226, 0.9046, 0.9718], ["O", 0.4126, 0.1295, 0.9473], ["O", 0.2603, 0.9464, 0.613], ["Nb", 0.7242, 0.7372, 0.9534], ["N", 0.5882, 0.1971, 0.4496], ["O", 0.7668, 0.6429, 0.4798], ["O", 0.6157, 0.7253, 0.7652], ["O", 0.0195, 0.2466, 0.9536], ["N", 0.8381, 0.3513, 0.4573], ["O", 0.9278, 0.2511, 0.7208], ["O", 0.5216, 0.7526, 0.6868], ["O", 0.6575, 0.5513, 0.543], ["N", 0.2245, 0.5584, 0.79], ["O", 0.9641, 0.4322, 0.9064], ["O", 0.2205, 0.9836, 0.8243], ["O", 0.3338, 0.4884, 0.8838], ["Nb", 0.6084, 0.8042, 0.6371], ["O", 0.5869, 0.667, 0.4415], ["N", 0.2955, 0.4361, 0.724], ["Si", 0.0361, 0.5109, 0.6676], ["Nb", 0.3501, 0.8926, 0.8422], ["Si", 0.3767, 0.19, 0.5512], ["Nb", 0.9607, 0.5851, 0.9249], ["Nb", 0.7937, 0.7805, 0.7187], ["N", 0.4844, 0.3297, 0.9154], ["O", 0.6329, 0.8528, 0.9269], ["Nb", 0.2936, 0.5842, 0.8414], ["N", 0.4387, 0.5541, 0.8121], ["O", 0.3598, 0.3188, 0.4508], ["N", 0.3658, 0.7079, 0.7442], ["N", 0.3917, 0.3059, 0.6599], ["O", 0.1562, 0.971, 0.5309], ["Si", 0.8401, 0.0043, 0.7679], ["O", 0.8174, 0.8821, 0.5267], ["O", 0.8008, 0.8707, 0.7638], ["O", 0.8842, 0.0357, 0.7251], ["N", 0.95, 0.0155, 0.7993], ["O", 0.1507, 0.2003, 0.7271], ["Nb", 0.8678, 0.3233, 0.9289], ["N", 0.894, 0.6654, 0.5504], ["N", 0.2565, 0.2947, 0.7973], ["O", 0.5418, 0.2029, 0.7151], ["N", 0.151, 0.1137, 0.4563], ["N", 0.5058, 0.3354, 0.8122], ["Nb", 0.9501, 0.0843, 0.6059], ["O", 0.0702, 0.5934, 0.7035], ["O", 0.7628, 0.6195, 0.7292], ["Nb", 0.1166, 0.1201, 0.5101], ["O", 0.9877, 0.5715, 0.4744], ["Nb", 0.5548, 0.2754, 0.6663], ["O", 0.5621, 0.108, 0.8984], ["Nb", 0.2932, 0.4255, 0.6658], ["Nb", 0.3788, 0.5573, 0.7563], ["Si", 0.6485, 0.5922, 0.7546], ["O", 0.0239, 0.1291, 0.5627], ["Nb", 0.0596, 0.968, 0.8327], ["O", 0.5207, 0.5253, 0.9273], ["Nb", 0.0176, 0.0946, 0.9319], ["N", 0.0288, 0.5754, 0.6227], ["N", 0.6406, 0.3336, 0.579], ["Si", 0.5945, 0.423, 0.9055], ["N", 0.6062, 0.6502, 0.6288], ["N", 0.6064, 0.7849, 0.5196], ["Nb", 0.0921, 0.8108, 0.7039], ["N", 0.4562, 0.8753, 0.804], ["N", 0.5316, 0.9582, 0.73], ["O", 0.0571, 0.4282, 0.7578], ["O", 0.7205, 0.0749, 0.7743], ["O", 0.0539, 0.8103, 0.8388]]}, "structure_after_r2scan": {"lattice_angstrom": [[11.81, 0.0, 0.0], [0.0, 11.81, 0.0], [0.0, 0.0, 34.796]], "sites_fractional": [["In", 0.0366, 0.021, 0.4262], ["In", 0.2451, 0.236, 0.4223], ["In", 0.9574, 0.4622, 0.4275], ["In", 0.2742, 0.7272, 0.4281], ["In", 0.5191, 0.0319, 0.422], ["In", 0.7464, 0.2535, 0.4186], ["In", 0.4949, 0.5315, 0.4253], ["In", 0.7411, 0.7382, 0.4248], ["P", 0.12, 0.3764, 0.3861], ["P", 0.3741, 0.1217, 0.3787], ["P", 0.13, 0.8603, 0.3881], ["P", 0.3776, 0.6296, 0.3749], ["P", 0.6164, 0.3868, 0.3815], ["P", 0.8837, 0.1217, 0.3836], ["P", 0.6327, 0.8847, 0.3837], ["P", 0.8704, 0.6157, 0.3829], ["In", 0.0013, 0.2511, 0.34], ["In", 0.2449, 0.9892, 0.3405], ["In", 0.9986, 0.7467, 0.3418], ["In", 0.2441, 0.4958, 0.3395], ["In", 0.5013, 0.2533, 0.3392], ["In", 0.7564, 0.0031, 0.3394], ["In", 0.5099, 0.7617, 0.3388], ["In", 0.7471, 0.4995, 0.3384], ["P", 0.125, 0.125, 0.297], ["P", 0.375, 0.375, 0.297], ["P", 0.125, 0.625, 0.297], ["P", 0.375, 0.875, 0.297], ["P", 0.625, 0.125, 0.297], ["P", 0.875, 0.375, 0.297], ["P", 0.625, 0.625, 0.297], ["P", 0.875, 0.875, 0.297], ["In", 0.0, 0.0, 0.2546], ["In", 0.25, 0.25, 0.2546], ["In", 0.0, 0.5, 0.2546], ["In", 0.25, 0.75, 0.2546], ["In", 0.5, 0.0, 0.2546], ["In", 0.75, 0.25, 0.2546], ["In", 0.5, 0.5, 0.2546], ["In", 0.75, 0.75, 0.2546], ["P", 0.125, 0.375, 0.2121], ["P", 0.375, 0.125, 0.2121], ["P", 0.125, 0.875, 0.2121], ["P", 0.375, 0.625, 0.2121], ["P", 0.625, 0.375, 0.2121], ["P", 0.875, 0.125, 0.2121], ["P", 0.625, 0.875, 0.2121], ["P", 0.875, 0.625, 0.2121], ["In", 0.0, 0.25, 0.1697], ["In", 0.25, 0.0, 0.1697], ["In", 0.0, 0.75, 0.1697], ["In", 0.25, 0.5, 0.1697], ["In", 0.5, 0.25, 0.1697], ["In", 0.75, 0.0, 0.1697], ["In", 0.5, 0.75, 0.1697], ["In", 0.75, 0.5, 0.1697], ["P", 0.125, 0.125, 0.1273], ["P", 0.375, 0.375, 0.1273], ["P", 0.125, 0.625, 0.1273], ["P", 0.375, 0.875, 0.1273], ["P", 0.625, 0.125, 0.1273], ["P", 0.875, 0.375, 0.1273], ["P", 0.625, 0.625, 0.1273], ["P", 0.875, 0.875, 0.1273], ["In", 0.0066, 0.9948, 0.084], ["In", 0.2511, 0.2521, 0.0842], ["In", 0.0013, 0.4991, 0.087], ["In", 0.2435, 0.7567, 0.0837], ["In", 0.4953, 0.0052, 0.086], ["In", 0.7421, 0.2557, 0.0835], ["In", 0.494, 0.5006, 0.0806], ["In", 0.7469, 0.7515, 0.0858], ["P", 0.1347, 0.3909, 0.0426], ["P", 0.3741, 0.1268, 0.0407], ["P", 0.1346, 0.8842, 0.0362], ["P", 0.3595, 0.6313, 0.0384], ["P", 0.616, 0.3709, 0.0341], ["P", 0.8716, 0.1208, 0.0458], ["P", 0.632, 0.8908, 0.0475], ["P", 0.8744, 0.6212, 0.0473], ["In", 0.9895, 0.267, 0.0138], ["In", 0.2835, 0.0067, 0.9879], ["In", 0.9918, 0.751, 0.0041], ["In", 0.2076, 0.5394, 0.9925], ["In", 0.5245, 0.2006, 0.9934], ["In", 0.7697, 0.9915, 0.9973], ["In", 0.4917, 0.777, 0.0101], ["In", 0.7571, 0.5053, 0.0001], ["O", 0.4736, 0.1154, 0.7846], ["O", 0.2575, 0.6376, 0.5305], ["Si", 0.7155, 0.8663, 0.5493], ["Nb", 0.4999, 0.8141, 0.7541], ["Si", 0.8651, 0.935, 0.4859], ["O", 0.1439, 0.7355, 0.7525], ["N", 0.0196, 0.1365, 0.657], ["O", 0.6173, 0.4455, 0.6586], ["O", 0.6406, 0.1297, 0.6329], ["Nb", 0.6386, 0.0781, 0.4989], ["N", 0.1311, 0.9483, 0.7072], ["O", 0.6193, 0.4725, 0.8671], ["Si", 0.403, 0.9409, 0.5916], ["Nb", 0.4767, 0.8326, 0.5049], ["O", 0.4689, 0.6431, 0.5117], ["N", 0.434, 0.9306, 0.8879], ["O", 0.6493, 0.9897, 0.5462], ["O", 0.3304, 0.5626, 0.4597], ["N", 0.3264, 0.8054, 0.4792], ["Nb", 0.525, 0.9726, 0.9286], ["O", 0.0284, 0.2406, 0.504], ["N", 0.0708, 0.6273, 0.9641], ["Nb", 0.0541, 0.0925, 0.7078], ["O", 0.1814, 0.7685, 0.6519], ["Nb", 0.9383, 0.6837, 0.4958], ["Nb", 0.2097, 0.3286, 0.7497], ["O", 0.8895, 0.4102, 0.5397], ["Nb", 0.5449, 0.59, 0.6797], ["O", 0.9832, 0.0045, 0.4849], ["O", 0.7541, 0.2797, 0.6799], ["O", 0.1506, 0.0466, 0.9526], ["O", 0.7598, 0.1955, 0.5301], ["O", 0.8325, 0.0262, 0.5917], ["O", 0.0343, 0.0294, 0.8799], ["O", 0.7426, 0.8424, 0.6751], ["N", 0.2888, 0.4821, 0.6042], ["Nb", 0.2127, 0.8084, 0.5206], ["O", 0.6767, 0.5215, 0.7982], ["Nb", 0.1798, 0.5809, 0.5851], ["Si", 0.5698, 0.4698, 0.8232], ["O", 0.0966, 0.4912, 0.5528], ["Nb", 0.5901, 0.089, 0.7481], ["O", 0.0578, 0.9287, 0.6147], ["O", 0.8168, 0.502, 0.6085], ["Nb", 0.4133, 0.2324, 0.8164], ["Si", 0.1712, 0.8533, 0.6157], ["O", 0.1592, 0.3965, 0.6652], ["N", 0.8777, 0.2312, 0.6109], ["O", 0.7208, 0.8253, 0.5928], ["O", 0.9438, 0.6814, 0.8792], ["O", 0.178, 0.7659, 0.5781], ["Si", 0.4587, 0.1899, 0.9064], ["Si", 0.0394, 0.6759, 0.845], ["O", 0.5021, 0.8874, 0.6173], ["O", 0.5007, 0.486, 0.5834], ["O", 0.3799, 0.2882, 0.5786], ["Nb", 0.9063, 0.2775, 0.6721], ["O", 0.1413, 0.6032, 0.8636], ["Si", 0.4041, 0.4483, 0.9265], ["O", 0.8839, 0.196, 0.903], ["O", 0.321, 0.7368, 0.8517], ["O", 0.3973, 0.5665, 0.6653], ["O", 0.7192, 0.3769, 0.9256], ["Nb", 0.6538, 0.4787, 0.603], ["N", 0.9528, 0.7739, 0.7009], ["Si", 0.3525, 0.5693, 0.5056], ["N", 0.7576, 0.0187, 0.472], ["O", 0.3182, 0.443, 0.9613], ["O", 0.6252, 0.0683, 0.9747], ["Nb", 0.7444, 0.1761, 0.5918], ["O", 0.4204, 0.0694, 0.577], ["Si", 0.3847, 0.4235, 0.5734], ["Nb", 0.8809, 0.2893, 0.5077], ["Nb", 0.5115, 0.3021, 0.4776], ["O", 0.3639, 0.4461, 0.5266], ["O", 0.9082, 0.0219, 0.957], ["O", 0.9452, 0.4331, 0.6712], ["O", 0.878, 0.8213, 0.4581], ["O", 0.3777, 0.1866, 0.8691], ["O", 0.6297, 0.6749, 0.9891], ["O", 0.0816, 0.7749, 0.495], ["O", 0.9995, 0.6172, 0.8045], ["N", 0.5146, 0.968, 0.4795], ["N", 0.5555, 0.5374, 0.7333], ["Nb", 0.9418, 0.5249, 0.5772], ["N", 0.8334, 0.8211, 0.9828], ["Nb", 0.6389, 0.6143, 0.5046], ["O", 0.8635, 0.3628, 0.9845], ["O", 0.2756, 0.1705, 0.5268], ["O", 0.572, 0.4562, 0.4784], ["N", 0.5058, 0.2066, 0.521], ["O", 0.393, 0.8631, 0.5513], ["N", 0.8212, 0.5979, 0.9455], ["Nb", 0.1016, 0.5814, 0.7636], ["O", 0.425, 0.9031, 0.9714], ["O", 0.4106, 0.125, 0.9461], ["O", 0.2819, 0.9339, 0.6126], ["Nb", 0.7311, 0.7395, 0.9545], ["N", 0.6035, 0.189, 0.4505], ["O", 0.7851, 0.6308, 0.4793], ["O", 0.6294, 0.7279, 0.7686], ["O", 0.0188, 0.244, 0.9545], ["N", 0.8514, 0.345, 0.4574], ["O", 0.9591, 0.24, 0.7195], ["O", 0.5454, 0.7492, 0.6889], ["O", 0.6832, 0.5404, 0.5471], ["N", 0.2368, 0.5591, 0.7917], ["O", 0.9707, 0.4347, 0.907], ["O", 0.2307, 0.9854, 0.8251], ["O", 0.3429, 0.4897, 0.8869], ["Nb", 0.6301, 0.7998, 0.6387], ["O", 0.5891, 0.6697, 0.4467], ["N", 0.3186, 0.4307, 0.7237], ["Si", 0.0642, 0.4999, 0.6666], ["Nb", 0.3582, 0.8912, 0.8414], ["Si", 0.3952, 0.1802, 0.5511], ["Nb", 0.9673, 0.5886, 0.9235], ["Nb", 0.8121, 0.7776, 0.7194], ["N", 0.4891, 0.3268, 0.9186], ["O", 0.6412, 0.8565, 0.9297], ["Nb", 0.3061, 0.5819, 0.8428], ["N", 0.4504, 0.5533, 0.8144], ["O", 0.3783, 0.3134, 0.4517], ["N", 0.38, 0.702, 0.7431], ["N", 0.4295, 0.3084, 0.6567], ["O", 0.1832, 0.9607, 0.527], ["Si", 0.8594, 0.0041, 0.7648], ["O", 0.8402, 0.8751, 0.5278], ["O", 0.8192, 0.8704, 0.7637], ["O", 0.9095, 0.0261, 0.7222], ["N", 0.968, 0.0207, 0.7969], ["O", 0.1802, 0.1879, 0.7268], ["Nb", 0.8758, 0.3253, 0.9297], ["N", 0.9245, 0.656, 0.5483], ["N", 0.2806, 0.3005, 0.7962], ["O", 0.57, 0.1931, 0.708], ["N", 0.1636, 0.1138, 0.4555], ["N", 0.5261, 0.336, 0.8154], ["Nb", 0.9774, 0.0714, 0.6057], ["O", 0.095, 0.5838, 0.7023], ["O", 0.7763, 0.6184, 0.7325], ["Nb", 0.1364, 0.1115, 0.51], ["O", 0.0097, 0.5669, 0.472], ["Nb", 0.5934, 0.2683, 0.6582], ["O", 0.5701, 0.1106, 0.9005], ["Nb", 0.3234, 0.4196, 0.6653], ["Nb", 0.3919, 0.5539, 0.7579], ["Si", 0.664, 0.595, 0.759], ["O", 0.0539, 0.1143, 0.5626], ["Nb", 0.0696, 0.9673, 0.8316], ["O", 0.5255, 0.521, 0.9325], ["Nb", 0.0146, 0.0925, 0.9304], ["N", 0.0563, 0.566, 0.6217], ["N", 0.6559, 0.3194, 0.6006], ["Si", 0.5995, 0.4218, 0.9093], ["N", 0.6297, 0.6445, 0.6315], ["N", 0.632, 0.7761, 0.5215], ["Nb", 0.1129, 0.7946, 0.7026], ["N", 0.4595, 0.8771, 0.8021], ["N", 0.5489, 0.9519, 0.7289], ["O", 0.0789, 0.4192, 0.7568], ["O", 0.7412, 0.0766, 0.7695], ["O", 0.0648, 0.8086, 0.8361]]}, "definitions": "The barrier for holes is the channel's valence edge less the insulator's, and that for electrons is the insulator's conduction edge less the channel's. By our own rule, the glass's valence edge passes over one filled level for every 20 anions, which in oxides usually puts it 0.2 to 0.7 eV under the highest, and with nitrogen can put it further. Its conduction edge passes over up to as many empty levels that are spread over fewer than ten atoms.", "run_times": ["r²SCAN and HSE06 on the channel's crystal in our DFT code (8 atoms): 28 s on 16 vCPUs (AMD EPYC).", "melt, quench and vibrations of the glass with PET-MAD, 6 runs (104 atoms): 1,892 to 3,090 s each on 4 vCPUs (AMD EPYC).", "r²SCAN relaxation of the glass in our DFT code, 6 runs (104 atoms): 329 to 1,751 s each on 16 vCPUs (AMD EPYC, Intel Xeon).", "levels of the glass in our DFT code, once with HSE06 and twice with dielectric-dependent PBE0, 6 runs (104 atoms): 271 to 624 s each on 16 vCPUs (Intel Xeon).", "melt and quench of the insulator on the channel with PET-MAD, 10 runs (251 atoms): 1,198 to 1,576 s each on 16 vCPUs (AMD EPYC).", "r²SCAN relaxation of the stack in our DFT code, 10 runs (251 atoms): 214 to 502 s each on 16 vCPUs (AMD EPYC, Intel Xeon)."]}